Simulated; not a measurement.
{"formula": "Sc5Ni4Si6", "space_group": "Immm", "property": "relaxed structure and formation energy", "method": {"name": "r²SCAN", "program": "dft", "known_error": "On alloys and other crystals with few anions or none in our tests, it missed measured formation enthalpies by 0.05 eV per atom and volumes by 1.5% on average. Its competing phases and elements may have used any of our builds. Put on one zero, their energies agreed within 0.13 meV per atom in nine of ten, but about one magnetic run in fifty ended in another state."}, "notes": ["A learned potential took the relaxation's first steps, and DFT finished it. No distortion of lower symmetry was looked for, except any that an order of spins or orbitals brings, so the crystal may be unstable against one.", "The hull is built from a list of measured and predicted phases of these elements, in the same method. Most of those were relaxed by a learned potential and then loosely by DFT, which in a few left the potential's cell as it was.", "In our tests the cohesive energies of 22 transition metals missed by 0.4 eV per atom on average, and a compound carries its elements' errors in proportion.", "The states at the Fermi level are averaged over about 0.1 eV.", "A label such as Sc1 counts that element's sites, in the structure's order.", "The formation energy is relative to hcp Sc (ferromagnetic in r²SCAN, unlike the real metal; the moments lower that metal by about 40 meV per Sc atom), ferromagnetic fcc Ni and diamond Si.", "Our list of phases has no other structure of this formula, so none was compared."], "values": {"formation_energy_eV_per_atom": -0.877, "energy_above_hull_meV_per_atom": 5, "cohesive_energy_eV_per_atom": 5.33, "band_gap_eV": 0.0, "states_at_fermi_level_per_eV_per_atom": 0.27, "unenhanced_sommerfeld_coefficient_mJ_per_K2_per_mol_of_atoms": 0.64, "density_g_per_cm3": 4.57, "volume_Å3_per_atom": 15.22, "magnetic_order": "none", "dimensions_of_bonding": 3, "is_polar": false, "nearest_neighbours_Å": {"Ni–Si": 2.3, "Sc–Si": 2.63}, "neighbours": {"Sc1": "8 Si at 3.05 Å, 4 Ni at 3.29 Å and 6 Sc (4 at 3.52 and 2 at 3.57 Å)", "Sc2": "6 Si (2 at 2.66 and 4 at 2.76 Å), 4 Ni at 3.02 Å and 5 Sc (1 at 3.12, 2 at 3.33 and 2 at 3.52 Å)", "Sc3": "6 Si (2 at 2.63 and 4 at 2.77 Å), 6 Ni (2 at 2.75 and 4 at 2.94 Å) and 3 Sc (2 at 3.33 and 1 at 3.57 Å) [2 more Si at 3.42 Å]", "Ni": "4 Si (2 at 2.30, 1 at 2.34 and 1 at 2.42 Å), 6 Sc at 2.75 to 3.29 Å and 2 Ni at 2.83 Å", "Si1": "2 Ni at 2.34 Å, 1 Si at 2.37 Å and 6 Sc (2 at 2.63 and 4 at 2.76 Å)", "Si2": "3 Ni (2 at 2.30 and 1 at 2.42 Å), 1 Si at 2.41 Å and 5 Sc (1 at 2.66, 2 at 2.77 and 2 at 3.05 Å)"}, "lowest_mixture_of_other_formulas": [{"formula": "Sc3Ni2Si4", "space_group": "Pnma", "share_of_atoms": 0.6, "formation_energy_eV_per_atom": -0.863, "structure_is_from": "the Materials Project"}, {"formula": "ScNiSi", "space_group": "Pnma", "share_of_atoms": 0.4, "formation_energy_eV_per_atom": -0.909, "structure_is_from": "the Materials Project"}], "energy_above_that_mixture_meV_per_atom": 5}, "structure": {"cell": {"a": 3.896, "b": 8.999, "c": 13.028}, "sites": [["Sc", "2a", 0, 0, 0], ["Sc", "4h", 0, 0.1735, 0.5], ["Sc", "4i", 0, 0, 0.2738], ["Ni", "8l", 0, 0.2677, 0.1721], ["Si", "4j", 0.5, 0, 0.4091], ["Si", "8l", 0, 0.366, 0.345]], "relaxed_in": "r²SCAN", "before_relaxation": {"source": "a calculated one, made by putting other elements into a structure from the Materials Project or the Crystallography Open Database and relaxing it with the learned potential PET-OMat", "space_group": "Immm", "cell": {"a": 3.905, "b": 9.108, "c": 13.014}, "sites": [["Sc", "2a", 0, 0, 0], ["Sc", "4h", 0, 0.1725, 0.5], ["Sc", "4i", 0, 0, 0.2723], ["Ni", "8l", 0, 0.2692, 0.1741], ["Si", "4j", 0.5, 0, 0.4089], ["Si", "8l", 0, 0.3668, 0.3478]]}}, "notes_on_the_results": {"notes": ["The relaxed crystal is itself among the listed phases, one built by analogy with a form of Sc₅Pd₄Si₆.", "No lower state came from starting with parallel spins."]}, "run_times": {"relaxation_and_ground_state": ["The learned potential PET-OMat, first guess at the structure, which DFT may not use (15 atoms): 14 s on 4 vCPUs (AMD EPYC).", "r²SCAN single point, 4 runs (15 atoms): from 14 s (135 k-points, light settings) to 22 s (135 k-points, spin-polarised, light settings) on 4 vCPUs (AMD EPYC), summing to 73 s.", "r²SCAN single point (15 atoms, 432 k-points): 12 s on 16 vCPUs (AMD EPYC).", "r²SCAN relaxation (15 atoms, 160 k-points, 6 steps): 14 s on 16 vCPUs (AMD EPYC).", "r²SCAN single point with band energies (15 atoms, 225 k-points, bands at 193 k-points): 22 s on 16 vCPUs (AMD EPYC).", "Together these used 19 vCPU-minutes."]}}